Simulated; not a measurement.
{"formula": "AgInGa2", "space_group": "C2/m", "property": "electric field gradients and quadrupole couplings", "method": {"name": "r²SCAN", "program": "dft", "known_error": "In our tests on 74 crystals, 83 quadrupole couplings of various elements lay typically 10% from the measured ones, and within 25% four times in five, though small ones can be far off."}, "notes": ["The gradients are for atoms at rest. Vzz is the tensor's principal value of largest size. A coupling is the size of eQVzz/h, for the isotope's tabulated quadrupole moment Q (Stone, IAEA, INDC(NDS)-0833, 2021).", "Spin–orbit coupling is left out, which can move the gradients at and beside In. In our tests it moved some heavy elements' by next to nothing, and Bi's in Bi₂Se₃ by over half."], "caution": "Some of these results are doubtful; see the notes after them.", "structure": {"cell": {"a": 8.555, "b": 3.127, "c": 6.09, "beta": 95.81}, "sites": [["Ag", "2a", 0, 0, 0], ["In", "2c", 0, 0, 0.5], ["Ga", "4i", 0.2739, 0, 0.7948]], "relaxed_in": "r²SCAN", "starting_structure": "a calculated one from the Alexandria database"}, "values": {"sites": {"Ag": {"Vzz_1e21_V_per_m2": -5.53, "asymmetry": 0.15}, "In": {"Vzz_1e21_V_per_m2": -8.92, "asymmetry": 0.51, "isotope": "115In", "quadrupole_coupling_size_MHz": 167, "highest_NQR_line_MHz": 27.2}, "Ga": {"Vzz_1e21_V_per_m2": -5.97, "asymmetry": 0.03, "Vzz_axis": "at 37° to its shortest bond (to Ag)", "isotope": "69Ga", "quadrupole_coupling_size_MHz": 24.7, "highest_NQR_line_MHz": 12.3}}}, "ground_state": {"method": "r²SCAN", "program": "dft", "energy_above_hull_meV_per_atom": 111, "magnetic_order": "none"}, "notes_on_the_results": {"notes": ["By Löwdin's projections, Ga's p orbital along the axis of Vzz holds 0.80 electrons, and the two across it 0.61 each on average. These counts move charge from anions to cations, so they compare only between sites with like neighbours, and to about 0.03 electron. In our tests an imbalance of under 0.2 electron followed the gradient poorly.", "At Ag and In, a coarser mesh of k-points may change the gradient by up to a quarter, or by 0.04 × 10²¹ V/m² where it is small."]}, "run_times": {"this_property": ["r²SCAN single point with electric field gradients, 2 runs (4 atoms): 38 s (4,732 k-points) and 62 s (13,182 k-points) on 16 vCPUs (Intel Xeon).", "r²SCAN single point (4 atoms, 2,916 k-points): 20 s on 16 vCPUs (Intel Xeon).", "Together these used 32 vCPU-minutes."]}}